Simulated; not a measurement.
{"subject": "A step of wet etching: the Si–Si bond of SiH(SiH₃)₂–SiH₃, attacked in water by F⁻, with 4 further water molecules", "context": "The cluster is a free molecule that stands for one site of silicon, with no lattice to hold it. The etchant is met in ammonium fluoride and buffered HF. Clusters and etchants are crossed systematically, so this needn't be a workable etch, and one step's rate isn't a film's etch rate.", "cluster_smiles": "[SiH3][SiH:1]([SiH3])[SiH3:2]", "etchant_smiles": "[F-:3]", "numbered_atoms": "1 is the centre, 2 leaves it, and 3 or an atom like it attacks. Protons on N, O, S and halogens are free to move, so the names are of the starting forms.", "total_charge": -1, "method": {"search": "A learned potential (OrbMol-v2), with a correction for the solvent that we fitted to DFT, searched at random for the complexes, intermediates and saddles, with protons passing directly or by way of the other molecules. It kept only paths on which the named etchant breaks the named bond, though a water may bind the centre too, and which leave the cluster's other bonds whole. So an attack by another of the molecules, on another bond or on a capping group may be faster. Most of that search ran on a quicker network that we taught to copy the potential, which then refined the lowest. All structures are closed shells, so no path by way of radicals, or of the solid's own electrons and holes, was searched.", "structures_and_vibrations": "B3LYP-D4 in PySCF, in a C-PCM continuum of water with SMD's radii (but at least 2 Å for metals), then converged the lowest candidates, followed each saddle downhill to both its ends by relaxations in short steps, and gave the vibrations, by differences of its forces. Its basis is def2-SVP on H to F, and def2-TZVP on heavier atoms without the main groups' f functions, with diffuse functions on N, chalcogens and halogens. Every structure, vibration and energy here is from DFT or beyond. ", "energies": "Final energies are single points by PySCF, in the def2-TZVPD basis with density fitting, in SMD's continuum of water at 25 °C, with SMD18's radii for Br and I and at least 2 Å for each metal. Elements past Kr have def2's scalar-relativistic core potentials, and there is no other relativity, no spin–orbit coupling and no counterpoise correction. The second continuum is C-PCM, with 1.2 times the van der Waals radii (1.32 Å for H, and at least 2.4 Å for metals) and no surface tensions. The values in a vacuum are on the same structures. There most ions with two or more negative charges don't bind their last electrons, which only the basis holds in. CCSD(T) is a composite estimate of its basis limit in a vacuum, with ωB97M-V's solvation energy added: Hartree–Fock in quadruple zeta, MP2's correlation extrapolated from triple and quadruple zeta (both by PySCF), and Psi4's DLPNO-CCSD(T) less its local MP2 in triple zeta, with its normal cut-offs, but for a tight one on pairs and looser ones on triples. The bases are jun-cc-pV(n+d)Z for H, B to F and Al to Cl, cc-pwCVnZ for the d block, and aug-cc-pwCVnZ less its highest diffuse shell for the heavier p block, with core potentials from Cu on. The d block's outer cores and the heavier p block's d shells are correlated, and other cores are frozen. On 14 small reactions of ours, the local approximation was 0.014 eV (0.6% of their mean size) from canonical CCSD(T) on average, and at most 0.04 eV (3%), and bound every complex a little too weakly.", "charges_and_bond_orders": "Charges, Wiberg's bond orders (both in intrinsic atomic orbitals) and frontier levels are ωB97M-V's in SMD. Atoms are numbered by their lines in that point's own structure, and angles are in degrees.", "free_energies": "A free energy adds to each method's energy the zero-point and thermal terms of a rigid rotor and harmonic oscillator, with Grimme's free-rotor entropy for soft modes, at 1 mol/L. Each state is the lowest arrangement that was found for it, with no symmetry number or entropy of conformers, so values are for one bond. Changes of conformer and of hydrogen bonds, the moves of protons away from an intermediate's centre or within the reactants' and products' complexes, and a metal's uptake of water are all taken to be fast.", "barriers_and_rates": "The barrier is the largest rise in free energy along the path, from the separate reactants, their complex, or any intermediate that is reached before that rise's top. B3LYP-D4, with estimated thermal terms, judges which minima off the path are so reached. But where such a minimum seemed deep enough to raise the barrier, and its way in lay within about 30 kJ/mol of that top, ωB97M-V at 25 °C settles it for all methods. Every method's barrier is along the path that is lowest by ωB97M-V, which needn't be its own lowest. Rates are Eyring's, with no tunnelling or recrossing. The continuum is that of pure water at 25 °C at every temperature, which is a rough stand-in for a hot or concentrated bath, and its own entropy is counted in the energy. Bringing molecules together costs a gas's entropy here, so a barrier from the separate reactants probably grows too fast with temperature, by roughly 15 kJ/mol in 100 K, and these rates give no reliable activation energy."}, "known_errors": "These calculations missed their check against measurements, in every method. On 31 measured rates of molecules in water, ωB97M-V's barriers are 13 kJ/mol (17%) off on average, which is over a hundredfold in rate. It orders 49 of 53 clearly different pairs of molecules' rates rightly, but its differences are about as far off as the measured ones are large. Against 19 etch rates of Si, Ge and their compounds, each taken as one site's barrier, it's 27 kJ/mol (30%) off, and orders only 16 of 21 clear pairs rightly, so it doesn't predict selectivities. Its 22 activation energies are 30 kJ/mol (51%) too low on average. No molecule tested an oxidation, fluoride's attack on Si, or any bond of Si or Ge but Si–O, and nothing tested HfO₂, ZrO₂, a low-k film or any III–V compound but AlN. For Si–Si and Si–H bonds, ωB97M-V's barriers are 4 kJ/mol (5%) off on average against five etch rates of silicon, in baths with no oxidant. In our own tests, three new searches in place of the one, with an earlier and less thorough way of following them up, moved 102 barriers by 4 kJ/mol (6%) on average, 13 of them by over 10, and by at most 26. Converging and vibrating the structures again in a triple-zeta basis on every atom moved 21 smaller cases' barriers by 1.2 kJ/mol (1.4%) on average, and by at most 4. The forces leave out the grid's response. Adding it, on a finer grid, moved 34 structures' free energies by 0.3 kJ/mol on average (0.4% of a typical barrier), and by at most 3.", "separate_reactants": {"about": "The zero of every level is the cluster alone at 1 mol/L, and the etchant together with its waters at 1 mol/L, each in the continuum. The etchant's waters are arranged as in a further search, for forms with fewer hydrogen bonds, whose softer vibrations lower the free energy. ", "cluster": {"centre": "Si2", "centre's_charge": -0.0, "centre's_neighbours": [{"atoms": "Si2–Si4", "group": "SiH₃, which leaves", "length_ang": 2.346, "bond_order": 1.0, "charge": 0.41}, {"atoms": "Si2–Si1", "group": "SiH₃", "length_ang": 2.346, "bond_order": 1.0, "charge": 0.41, "angle_from_the_leaving_atom": 110}, {"atoms": "Si2–Si3", "group": "SiH₃", "length_ang": 2.346, "bond_order": 1.0, "charge": 0.41, "angle_from_the_leaving_atom": 110}, {"atoms": "Si2–H8", "group": "H", "length_ang": 1.491, "bond_order": 0.96, "charge": -0.09, "angle_from_the_leaving_atom": 109}], "highest_filled_eV": -9.767, "lowest_empty_eV": 1.078}, "etchant_with_its_waters": {"molecules": "F⁻ + 4 H₂O", "highest_filled_eV": -11.175, "imaginary_modes_counted_as_real_per_cm": ["52i", "10i"]}}, "mechanism": "associative: the centre takes a new group, and the bond breaks afterwards", "lowest_path_found": [{"point": "the reactants' complex", "molecules": "Si₄H₁₀ + F⁻ + 4 H₂O", "free_energy_at_25_C_kJ_per_mol": {"ωB97M-V": 41.4, "PBE0-D3(BJ)": 47.5, "r²SCAN-D4": 41.8, "LC-ωPBE-D3(BJ)": 47.5, "CCSD(T)": 49.4, "ωB97M-V in C-PCM": 44.9}, "energy_without_thermal_terms_by_ωB97M-V_kJ_per_mol": -34.7, "centre": "Si2", "centre's_charge": 0.02, "centre's_neighbours": [{"atoms": "Si2–Si4", "group": "SiH₃, which leaves", "length_ang": 2.345, "bond_order": 1.0, "charge": 0.42}, {"atoms": "Si2–Si1", "group": "SiH₃", "length_ang": 2.344, "bond_order": 1.0, "charge": 0.42, "angle_from_the_leaving_atom": 111}, {"atoms": "Si2–Si3", "group": "SiH₃", "length_ang": 2.344, "bond_order": 1.0, "charge": 0.42, "angle_from_the_leaving_atom": 111}, {"atoms": "Si2–H13", "group": "H", "length_ang": 1.497, "bond_order": 0.94, "charge": -0.12, "angle_from_the_leaving_atom": 108}]}, {"point": "saddle 1", "what": "Between the two ends of its descents, Si2–F5 forms.", "unstable_mode_per_cm": "67i", "that_mode_mostly_changes": ["Si2–F5"], "free_energy_at_25_C_kJ_per_mol": {"ωB97M-V": 75.3, "PBE0-D3(BJ)": 80.9, "r²SCAN-D4": 77.0, "LC-ωPBE-D3(BJ)": 86.2, "CCSD(T)": 88.5, "ωB97M-V in C-PCM": 73.6}, "energy_without_thermal_terms_by_ωB97M-V_kJ_per_mol": -2.5, "centre": "Si2", "centre's_charge": 0.24, "centre's_neighbours": [{"atoms": "Si2–Si4", "group": "SiH₃, which leaves", "length_ang": 2.43, "bond_order": 0.87, "charge": 0.24}, {"atoms": "Si2–Si1", "group": "SiH₃", "length_ang": 2.339, "bond_order": 0.98, "charge": 0.37, "angle_from_the_leaving_atom": 94}, {"atoms": "Si2–Si3", "group": "SiH₃", "length_ang": 2.34, "bond_order": 0.98, "charge": 0.36, "angle_from_the_leaving_atom": 94}, {"atoms": "Si2–F5", "group": "F", "length_ang": 2.098, "bond_order": 0.18, "charge": -0.68, "hydrogen_bonds_accepted": 2, "angle_from_the_leaving_atom": 177}, {"atoms": "Si2–H13", "group": "H", "length_ang": 1.487, "bond_order": 0.92, "charge": -0.13, "angle_from_the_leaving_atom": 95}]}, {"point": "intermediate 1", "what": "an adduct", "molecules": "Si₄H₁₀F⁻ + 4 H₂O", "free_energy_at_25_C_kJ_per_mol": {"ωB97M-V": 68.7, "PBE0-D3(BJ)": 74.1, "r²SCAN-D4": 70.8, "LC-ωPBE-D3(BJ)": 80.7, "CCSD(T)": 81.7, "ωB97M-V in C-PCM": 66.6}, "energy_without_thermal_terms_by_ωB97M-V_kJ_per_mol": -5.1, "centre": "Si2", "centre's_charge": 0.29, "centre's_neighbours": [{"atoms": "Si2–Si4", "group": "SiH₃, which leaves", "length_ang": 2.455, "bond_order": 0.83, "charge": 0.21}, {"atoms": "Si2–Si1", "group": "SiH₃", "length_ang": 2.34, "bond_order": 0.98, "charge": 0.36, "angle_from_the_leaving_atom": 92}, {"atoms": "Si2–Si3", "group": "SiH₃", "length_ang": 2.341, "bond_order": 0.98, "charge": 0.35, "angle_from_the_leaving_atom": 91}, {"atoms": "Si2–F5", "group": "F", "length_ang": 1.988, "bond_order": 0.22, "charge": -0.67, "hydrogen_bonds_accepted": 2, "angle_from_the_leaving_atom": 176}, {"atoms": "Si2–H13", "group": "H", "length_ang": 1.49, "bond_order": 0.91, "charge": -0.14, "angle_from_the_leaving_atom": 92}]}, {"point": "held point 1", "what": "No lower saddle was found for this part, in which Si2–Si4 breaks. In its place this is the structure relaxed with Si2–Si4 held apart, from which DFT falls to the bonded side when it's let go.", "force_left_on_that_bond_eV_per_ang": 0.14, "free_energy_at_25_C_kJ_per_mol": {"ωB97M-V": 119.6, "PBE0-D3(BJ)": 131.6, "r²SCAN-D4": 127.9, "LC-ωPBE-D3(BJ)": 145.8, "CCSD(T)": 134.7, "ωB97M-V in C-PCM": 111.5}, "energy_without_thermal_terms_by_ωB97M-V_kJ_per_mol": 50.5, "centre": "Si2", "centre's_charge": 0.71, "centre's_neighbours": [{"atoms": "Si2–Si4", "group": "SiH₃, which leaves", "length_ang": 3.815, "bond_order": 0.04, "charge": -0.3}, {"atoms": "Si2–Si1", "group": "SiH₃", "length_ang": 2.351, "bond_order": 0.97, "charge": 0.36, "angle_from_the_leaving_atom": 69}, {"atoms": "Si2–Si3", "group": "SiH₃", "length_ang": 2.35, "bond_order": 0.97, "charge": 0.36, "angle_from_the_leaving_atom": 68}, {"atoms": "Si2–F5", "group": "F", "length_ang": 1.658, "bond_order": 0.58, "charge": -0.61, "hydrogen_bonds_accepted": 0, "angle_from_the_leaving_atom": 164}, {"atoms": "Si2–H13", "group": "H", "length_ang": 1.492, "bond_order": 0.92, "charge": -0.15, "angle_from_the_leaving_atom": 92}]}, {"point": "intermediate 2", "what": "an intermediate with the bond broken and a new group on the centre", "molecules": "Si₃H₇F + SiH₃⁻ + 4 H₂O", "free_energy_at_25_C_kJ_per_mol": {"ωB97M-V": 116.4, "PBE0-D3(BJ)": 126.1, "r²SCAN-D4": 125.0, "LC-ωPBE-D3(BJ)": 143.2, "CCSD(T)": 132.8, "ωB97M-V in C-PCM": 110.7}, "energy_without_thermal_terms_by_ωB97M-V_kJ_per_mol": 41.8, "centre": "Si2", "centre's_charge": 0.66, "centre's_neighbours": [{"atoms": "Si2–Si4", "group": "SiH₃, which leaves", "length_ang": 3.486, "bond_order": 0.07, "charge": -0.23}, {"atoms": "Si2–Si1", "group": "SiH₃", "length_ang": 2.346, "bond_order": 0.97, "charge": 0.36, "angle_from_the_leaving_atom": 79}, {"atoms": "Si2–Si3", "group": "SiH₃", "length_ang": 2.348, "bond_order": 0.97, "charge": 0.38, "angle_from_the_leaving_atom": 88}, {"atoms": "Si2–F5", "group": "F", "length_ang": 1.686, "bond_order": 0.52, "charge": -0.6, "hydrogen_bonds_accepted": 1, "angle_from_the_leaving_atom": 162}, {"atoms": "Si2–H13", "group": "H", "length_ang": 1.476, "bond_order": 0.92, "charge": -0.14, "angle_from_the_leaving_atom": 63}], "imaginary_modes_counted_as_real_per_cm": ["37i"]}, {"point": "held point 2", "what": "No lower saddle was found for this part, in which Si2–O8 forms. In its place this is the structure relaxed with Si2–O8 held apart, from which DFT falls to the bonded side when it's let go.", "force_left_on_that_bond_eV_per_ang": 0.06, "free_energy_at_25_C_kJ_per_mol": {"ωB97M-V": 122.3, "PBE0-D3(BJ)": 135.1, "r²SCAN-D4": 131.3, "LC-ωPBE-D3(BJ)": 146.3, "CCSD(T)": 136.6, "ωB97M-V in C-PCM": 116.2}, "energy_without_thermal_terms_by_ωB97M-V_kJ_per_mol": 57.5, "centre": "Si2", "centre's_charge": 0.72, "centre's_neighbours": [{"atoms": "Si2–Si4", "group": "SiH₃, which leaves", "length_ang": 4.459, "bond_order": 0, "charge": -0.29}, {"atoms": "Si2–Si1", "group": "SiH₃", "length_ang": 2.354, "bond_order": 0.97, "charge": 0.37, "angle_from_the_leaving_atom": 63}, {"atoms": "Si2–Si3", "group": "SiH₃", "length_ang": 2.356, "bond_order": 0.97, "charge": 0.36, "angle_from_the_leaving_atom": 63}, {"atoms": "Si2–F5", "group": "F", "length_ang": 1.66, "bond_order": 0.58, "charge": -0.61, "hydrogen_bonds_accepted": 0, "angle_from_the_leaving_atom": 139}, {"atoms": "Si2–O8", "group": "OH₂", "length_ang": 3.368, "bond_order": 0, "charge": -0.79, "hydrogen_bonds_accepted": 1, "angle_from_the_leaving_atom": 50}, {"atoms": "Si2–H13", "group": "H", "length_ang": 1.485, "bond_order": 0.92, "charge": -0.14, "angle_from_the_leaving_atom": 116}]}, {"point": "intermediate 3", "what": "an intermediate with the bond broken and a new group on the centre", "molecules": "Si₃H₉OF + SiH₃⁻ + 3 H₂O", "free_energy_at_25_C_kJ_per_mol": {"ωB97M-V": 121.0, "PBE0-D3(BJ)": 134.8, "r²SCAN-D4": 129.5, "LC-ωPBE-D3(BJ)": 146.9, "CCSD(T)": 139.6, "ωB97M-V in C-PCM": 108.1}, "energy_without_thermal_terms_by_ωB97M-V_kJ_per_mol": 50.9, "centre": "Si2", "centre's_charge": 0.71, "centre's_neighbours": [{"atoms": "Si2–Si4", "group": "SiH₃, which leaves", "length_ang": 4.44, "bond_order": 0, "charge": -0.28}, {"atoms": "Si2–Si1", "group": "SiH₃", "length_ang": 2.352, "bond_order": 0.97, "charge": 0.36, "angle_from_the_leaving_atom": 64}, {"atoms": "Si2–Si3", "group": "SiH₃", "length_ang": 2.35, "bond_order": 0.97, "charge": 0.36, "angle_from_the_leaving_atom": 68}, {"atoms": "Si2–F5", "group": "F", "length_ang": 1.714, "bond_order": 0.48, "charge": -0.65, "hydrogen_bonds_accepted": 0, "angle_from_the_leaving_atom": 138}, {"atoms": "Si2–O8", "group": "OH₂", "length_ang": 2.256, "bond_order": 0.23, "charge": -0.72, "hydrogen_bonds_accepted": 1, "angle_from_the_leaving_atom": 45}, {"atoms": "Si2–H13", "group": "H", "length_ang": 1.48, "bond_order": 0.92, "charge": -0.15, "angle_from_the_leaving_atom": 124}], "imaginary_modes_counted_as_real_per_cm": ["15i"]}, {"point": "saddle 2", "what": "Between the two ends of its descents, H25 moves from O8 to Si4.", "unstable_mode_per_cm": "908i", "that_mode_mostly_changes": ["O8–H25", "Si4–H25"], "free_energy_at_25_C_kJ_per_mol": {"ωB97M-V": 123.1, "PBE0-D3(BJ)": 132.7, "r²SCAN-D4": 122.2, "LC-ωPBE-D3(BJ)": 142.9, "CCSD(T)": 142.8, "ωB97M-V in C-PCM": 109.6}, "energy_without_thermal_terms_by_ωB97M-V_kJ_per_mol": 60.6, "centre": "Si2", "centre's_charge": 0.73, "centre's_neighbours": [{"atoms": "Si2–Si4", "group": "SiH₃, which leaves", "length_ang": 4.231, "bond_order": 0, "charge": -0.09}, {"atoms": "Si2–Si1", "group": "SiH₃", "length_ang": 2.355, "bond_order": 0.96, "charge": 0.34, "angle_from_the_leaving_atom": 68}, {"atoms": "Si2–Si3", "group": "SiH₃", "length_ang": 2.352, "bond_order": 0.96, "charge": 0.34, "angle_from_the_leaving_atom": 71}, {"atoms": "Si2–F5", "group": "F", "length_ang": 1.765, "bond_order": 0.42, "charge": -0.68, "hydrogen_bonds_accepted": 0, "angle_from_the_leaving_atom": 139}, {"atoms": "Si2–O8", "group": "OH₂", "length_ang": 2.0, "bond_order": 0.36, "charge": -0.76, "hydrogen_bonds_accepted": 1, "angle_from_the_leaving_atom": 43}, {"atoms": "Si2–H13", "group": "H", "length_ang": 1.484, "bond_order": 0.91, "charge": -0.16, "angle_from_the_leaving_atom": 128}], "other_changing_bonds": [{"atoms": "Si4–H25", "length_ang": 1.919, "bond_order": 0.46}, {"atoms": "O8–H25", "length_ang": 1.172, "bond_order": 0.46}]}, {"point": "the products' complex", "molecules": "Si₃H₈OF⁻ + SiH₄ + 3 H₂O", "free_energy_at_25_C_kJ_per_mol": {"ωB97M-V": -5.7, "PBE0-D3(BJ)": 24.5, "r²SCAN-D4": 9.6, "LC-ωPBE-D3(BJ)": 14.0, "CCSD(T)": 11.8, "ωB97M-V in C-PCM": -11.2}, "energy_without_thermal_terms_by_ωB97M-V_kJ_per_mol": -72.1, "centre": "Si2", "centre's_charge": 0.74, "centre's_neighbours": [{"atoms": "Si2–Si4", "group": "SiH₄, which leaves", "length_ang": 4.472, "bond_order": 0, "charge": 0.57}, {"atoms": "Si2–Si1", "group": "SiH₃", "length_ang": 2.351, "bond_order": 0.95, "charge": 0.33}, {"atoms": "Si2–Si3", "group": "SiH₃", "length_ang": 2.356, "bond_order": 0.94, "charge": 0.3}, {"atoms": "Si2–F5", "group": "F", "length_ang": 1.94, "bond_order": 0.31, "charge": -0.67, "hydrogen_bonds_accepted": 1}, {"atoms": "Si2–O7", "group": "OH", "length_ang": 1.793, "bond_order": 0.54, "charge": -0.92, "hydrogen_bonds_accepted": 1}, {"atoms": "Si2–H13", "group": "H", "length_ang": 1.485, "bond_order": 0.9, "charge": -0.17}], "imaginary_modes_counted_as_real_per_cm": ["3i"]}], "barrier": {"at_25_C_kJ_per_mol": {"ωB97M-V": 123.1, "PBE0-D3(BJ)": 135.1, "r²SCAN-D4": 131.3, "LC-ωPBE-D3(BJ)": 146.9, "CCSD(T)": 142.8, "ωB97M-V in C-PCM": 116.2}, "range_over_the_methods_kJ_per_mol": 30.7, "that_range_as_percent_of_ωB97M-V's_barrier": 25, "by_ωB97M-V_it_runs": "from the separate reactants to saddle 2", "its_parts_by_ωB97M-V_kJ_per_mol": {"energy_in_a_vacuum": -3.3, "the_continuum": 63.9, "zero_point_energy": -1.7, "thermal_enthalpy": -4.6, "minus_T_times_entropy": 68.8}, "the_same_rise_by_the_structures'_B3LYP-D4_kJ_per_mol": 141.9}, "rates": [{"celsius": 25, "barrier_by_ωB97M-V_kJ_per_mol": 123.1, "log10_of_the_rate_per_second_with_1_mol_per_L_of_etchant": {"ωB97M-V": -8.8, "PBE0-D3(BJ)": -10.9, "r²SCAN-D4": -10.2, "LC-ωPBE-D3(BJ)": -12.9, "CCSD(T)": -12.2, "ωB97M-V in C-PCM": -7.6}, "log10_of_the_dilute_rate_constant_from_the_separate_reactants_by_ωB97M-V_L_per_mol_s": -8.8}, {"celsius": 80, "barrier_by_ωB97M-V_kJ_per_mol": 135.1, "log10_of_the_rate_per_second_with_1_mol_per_L_of_etchant": {"ωB97M-V": -7.1, "PBE0-D3(BJ)": -8.7, "r²SCAN-D4": -8.2, "LC-ωPBE-D3(BJ)": -10.5, "CCSD(T)": -10.0, "ωB97M-V in C-PCM": -6.0}}], "another_path": {"mechanism": "associative: the centre takes a new group, and the bond breaks afterwards", "points": ["the reactants' complex", "saddle 1", "intermediate 1", {"point": "saddle 3", "what": "Between the two ends of its descents, Si2–O8 forms and Si2–Si4 breaks.", "unstable_mode_per_cm": "65i", "that_mode_mostly_changes": ["Si2–O8"], "free_energy_at_25_C_kJ_per_mol": {"ωB97M-V": 127.5, "PBE0-D3(BJ)": 141.5, "r²SCAN-D4": 137.2, "LC-ωPBE-D3(BJ)": 153.7, "CCSD(T)": 143.7, "ωB97M-V in C-PCM": 117.7}, "energy_without_thermal_terms_by_ωB97M-V_kJ_per_mol": 54.7, "centre": "Si2", "centre's_charge": 0.71, "centre's_neighbours": [{"atoms": "Si2–Si4", "group": "SiH₃, which leaves", "length_ang": 4.172, "bond_order": 0, "charge": -0.29}, {"atoms": "Si2–Si1", "group": "SiH₃", "length_ang": 2.353, "bond_order": 0.97, "charge": 0.36, "angle_from_the_leaving_atom": 60}, {"atoms": "Si2–Si3", "group": "SiH₃", "length_ang": 2.352, "bond_order": 0.97, "charge": 0.36, "angle_from_the_leaving_atom": 65}, {"atoms": "Si2–F5", "group": "F", "length_ang": 1.666, "bond_order": 0.57, "charge": -0.61, "hydrogen_bonds_accepted": 0, "angle_from_the_leaving_atom": 137}, {"atoms": "Si2–O8", "group": "OH₂", "length_ang": 3.147, "bond_order": 0.04, "charge": -0.79, "hydrogen_bonds_accepted": 1, "angle_from_the_leaving_atom": 52}, {"atoms": "Si2–H13", "group": "H", "length_ang": 1.483, "bond_order": 0.92, "charge": -0.15, "angle_from_the_leaving_atom": 119}]}, "intermediate 3", "saddle 2", "the products' complex"], "barrier_at_25_C_kJ_per_mol": {"ωB97M-V": 127.5, "PBE0-D3(BJ)": 141.5, "r²SCAN-D4": 137.2, "LC-ωPBE-D3(BJ)": 153.7, "CCSD(T)": 143.7, "ωB97M-V in C-PCM": 117.7}}, "net_reaction": {"about": "That bond's reaction with the neutral reagent, between separate molecules in the continuum with no explicit water, each at 1 mol/L but for water, which is pure. Against eight measured equilibria, ωB97M-V's net reactions are 28 kJ/mol (109%) too favourable for the four in which HF replaces a borate's OH, and 6 (47%) off on average for the rest. Against the NBS tables (Wagman et al., J. Phys. Chem. Ref. Data 11, Suppl. 2, 1982), ωB97M-V in SMD hydrates a lone HF 14 kJ/mol (43%) too weakly, and a water 4 kJ/mol (16%) too strongly, which by itself makes the side with HF too high.", "smiles": "F + [SiH3][SiH]([SiH3])[SiH3] >> F[SiH]([SiH3])[SiH3] + [SiH4]", "free_energy_at_25_C_kJ_per_mol": {"ωB97M-V": -92.4, "PBE0-D3(BJ)": -68.5, "r²SCAN-D4": -85.0, "LC-ωPBE-D3(BJ)": -76.4, "CCSD(T)": -84.6, "ωB97M-V in C-PCM": -93.7}, "energy_without_thermal_terms_by_ωB97M-V_kJ_per_mol": -83.6}, "other_saddles_or_held_points": {"about": "These are the structures' own B3LYP-D4 energies, with no thermal terms, above the reactants' complex. None is on the paths above.", "list": [{"between": ["the reactants' complex", "intermediate 2"], "is_a_saddle": true, "energy_kJ_per_mol": 106.2, "changing_bonds_ang": ["Si–Si 3.32"]}]}, "starts_in_the_search": 8172, "series": ["Si–SiH₃, with H or SiH₃ on the centre, in which what changes is the number of SiH₃ groups on the centre", "SiH–SiH₃, with SiH₃ or GeH₃ on the centre, in which what changes is the number of GeH₃ groups on the centre", "MH with three M′H₃ groups, one of which leaves, in which what changes is the elements M and M′", "SiH–SiH₃, with SiH₃ or OSiH₃ on the centre, in which what changes is the number of OSiH₃ groups on the centre", "SiH(SiH₃)₂–SiH₃ with each etchant"], "structures_ang": {"the separate cluster": ["Si -0.854 -2.035 -0.219", "Si -0.554 0.232 0.304", "Si -0.176 1.452 -1.663", "Si 1.281 0.477 1.745", "H 0.366 -2.557 -0.890", "H -1.093 -2.835 1.012", "H -2.010 -2.222 -1.136", "H -1.780 0.748 0.977", "H 1.048 0.942 -2.337", "H 0.017 2.896 -1.365", "H -1.322 1.314 -2.602", "H 1.491 1.907 2.096", "H 1.077 -0.292 3.001", "H 2.510 -0.028 1.078"], "the reactants' complex": ["Si -2.776 -0.487 0.314", "Si -0.968 -1.172 1.639", "Si 0.359 -2.738 0.507", "Si 0.308 0.669 2.334", "F 0.075 0.070 -0.733", "O 2.650 0.364 -0.898", "O 2.228 3.148 -0.930", "O -0.515 2.561 -1.161", "O -0.374 -0.983 -3.078", "H -2.783 0.984 0.113", "H -2.768 -1.149 -1.016", "H -4.069 -0.842 0.969", "H -1.518 -1.834 2.864", "H -0.169 -3.026 -0.852", "H 1.766 -2.282 0.382", "H 0.386 -4.034 1.245", "H 1.733 0.532 1.936", "H -0.217 1.943 1.779", "H 0.281 0.795 3.820", "H 3.027 0.064 -0.058", "H 1.669 0.204 -0.805", "H 1.250 3.079 -1.000", "H 2.507 2.206 -0.899", "H -1.038 2.866 -0.405", "H -0.339 1.596 -0.974", "H -0.487 -1.932 -2.923", "H -0.218 -0.602 -2.172"], "saddle 1": ["Si -0.050 0.393 2.630", "Si 1.170 -0.709 0.967", "Si 0.038 -1.484 -0.929", "Si 1.068 -2.859 2.096", "F 1.379 1.139 -0.004", "O 2.186 1.312 -2.550", "O -0.354 2.342 -3.350", "O -2.975 0.716 -0.002", "O -0.840 2.423 -0.665", "H -1.461 -0.093 2.581", "H 0.467 0.042 3.984", "H -0.092 1.878 2.542", "H 2.656 -0.643 0.963", "H -1.115 -2.325 -0.496", "H 0.939 -2.375 -1.715", "H -0.489 -0.455 -1.862", "H -0.297 -3.247 2.578", "H 1.508 -4.016 1.250", "H 1.937 -2.930 3.315", "H 1.359 1.654 -2.950", "H 1.952 1.219 -1.596", "H -0.616 2.373 -2.392", "H -0.885 1.627 -3.730", "H -2.792 0.222 0.814", "H -3.095 0.029 -0.677", "H -0.019 1.949 -0.376", "H -1.577 1.819 -0.426"], "intermediate 1": ["Si -0.244 0.315 2.603", "Si 1.143 -0.594 0.951", "Si 0.120 -1.476 -0.961", "Si 1.142 -2.795 2.039", "F 1.279 1.200 0.104", "O 2.361 1.623 -2.347", "O -0.210 2.179 -3.456", "O -3.062 0.614 -0.077", "O -0.968 2.311 -0.843", "H -1.420 -0.580 2.804", "H 0.479 0.362 3.907", "H -0.771 1.685 2.350", "H 2.626 -0.492 1.048", "H -1.258 -1.912 -0.587", "H 0.835 -2.699 -1.429", "H -0.015 -0.571 -2.135", "H 1.518 -2.760 3.492", "H -0.157 -3.546 2.021", "H 2.128 -3.751 1.433", "H 1.535 1.816 -2.840", "H 2.040 1.444 -1.435", "H -0.577 2.204 -2.534", "H -0.542 1.349 -3.831", "H -3.316 0.767 0.847", "H -2.813 -0.324 -0.105", "H -0.155 1.922 -0.444", "H -1.696 1.709 -0.573"], "held point 1": ["Si 1.669 2.165 1.330", "Si 1.444 -0.024 2.155", "Si -0.147 -1.570 1.378", "Si -1.959 1.610 1.604", "F 2.921 -0.742 1.925", "O 1.712 -0.313 -1.714", "O -0.771 1.001 -1.563", "O -1.972 -1.211 -2.597", "O 0.432 -2.530 -2.746", "H 3.102 2.541 1.529", "H 1.366 2.310 -0.111", "H 0.854 3.116 2.126", "H 1.300 0.066 3.636", "H 0.461 -2.923 1.567", "H -1.370 -1.521 2.217", "H -0.496 -1.432 -0.049", "H -3.361 1.010 1.703", "H -1.589 1.444 3.077", "H -2.365 3.082 1.691", "H 2.315 0.031 -2.389", "H 1.344 -1.147 -2.097", "H 0.141 0.631 -1.561", "H -1.005 1.127 -0.605", "H -1.611 -0.363 -2.224", "H -2.347 -0.972 -3.458", "H -0.475 -2.133 -2.720", "H 0.408 -3.253 -2.101"], "intermediate 2": ["Si 1.025 1.427 1.526", "Si 0.339 -0.768 1.064", "Si -0.636 -1.892 2.881", "Si -2.658 0.967 0.662", "F 1.775 -1.590 0.746", "O -0.182 -1.432 -3.059", "O -1.020 1.164 -2.364", "O 2.357 -0.938 -2.050", "O 1.658 1.714 -2.199", "H 0.382 2.415 0.624", "H 0.668 1.766 2.929", "H 2.502 1.559 1.382", "H -0.378 -0.966 -0.211", "H -1.924 -2.520 2.486", "H 0.263 -2.968 3.387", "H -0.890 -0.943 3.995", "H -3.691 -0.050 1.149", "H -1.488 0.312 1.460", "H -2.939 2.008 1.748", "H 0.733 -1.349 -2.692", "H -0.611 -2.098 -2.502", "H -0.845 0.219 -2.582", "H -1.556 1.146 -1.529", "H 2.205 0.038 -2.013", "H 2.365 -1.229 -1.122", "H 1.875 2.383 -1.534", "H 0.670 1.627 -2.179"], "held point 2": ["Si 2.252 0.125 1.871", "Si 1.457 1.807 0.428", "Si -0.837 2.335 0.341", "Si -1.431 -1.359 1.661", "F 2.158 3.182 1.039", "O 3.194 -1.250 -1.344", "O -3.088 -0.833 -1.277", "O 0.475 -0.980 -1.187", "O -1.270 -0.079 -3.182", "H 1.763 -1.231 1.541", "H 3.739 0.137 1.795", "H 1.867 0.469 3.264", "H 2.018 1.686 -0.941", "H -0.909 3.790 0.021", "H -1.509 2.121 1.646", "H -1.545 1.592 -0.724", "H -0.779 -0.407 2.652", "H -2.801 -1.424 2.334", "H -0.871 -2.656 2.236", "H 3.420 -2.038 -0.828", "H 2.214 -1.170 -1.257", "H -3.502 -1.694 -1.444", "H -2.498 -0.989 -0.490", "H -1.288 0.889 -3.228", "H -0.163 -1.082 -0.437", "H -0.061 -0.621 -1.930", "H -2.004 -0.317 -2.562"], "intermediate 3": ["Si 1.443 1.834 1.566", "Si -0.056 1.828 -0.245", "Si -2.354 1.552 0.164", "Si -0.823 -1.173 2.936", "F -0.136 3.528 -0.453", "O 2.447 -1.361 -0.949", "O 1.307 -2.059 -3.348", "O 0.039 -0.422 -0.122", "O -1.174 -1.371 -2.388", "H 2.294 3.059 1.512", "H 0.702 1.879 2.855", "H 2.348 0.656 1.593", "H 0.477 1.498 -1.586", "H -3.126 2.365 -0.820", "H -2.679 2.090 1.514", "H -2.848 0.155 0.090", "H -1.703 -0.132 3.624", "H -1.641 -2.400 3.339", "H 0.230 -1.282 4.037", "H 3.076 -0.634 -1.067", "H 2.142 -1.595 -1.862", "H 0.378 -1.833 -3.091", "H 1.515 -1.467 -4.087", "H 0.950 -0.767 -0.322", "H -0.210 -0.754 0.813", "H -1.751 -2.126 -2.198", "H -0.846 -1.068 -1.506"], "saddle 2": ["Si 1.353 2.026 1.551", "Si -0.148 1.740 -0.241", "Si -2.440 1.459 0.210", "Si -0.600 -1.248 2.720", "F -0.395 3.478 -0.425", "O 1.282 -2.246 -3.190", "O 2.509 -1.140 -0.993", "O 0.080 -0.243 -0.120", "O -1.169 -1.488 -2.210", "H 2.067 3.334 1.479", "H 0.623 2.012 2.851", "H 2.389 0.959 1.624", "H 0.385 1.597 -1.618", "H -2.781 2.131 1.496", "H -2.907 0.051 0.307", "H -3.261 2.128 -0.842", "H -1.539 -0.353 3.504", "H -1.312 -2.578 2.889", "H 0.509 -1.416 3.740", "H 0.358 -2.013 -2.921", "H 1.429 -1.772 -4.023", "H 3.076 -0.399 -1.256", "H 2.167 -1.520 -1.841", "H 0.997 -0.547 -0.356", "H -0.153 -0.669 0.946", "H -0.803 -1.060 -1.396", "H -1.717 -2.220 -1.887"], "the products' complex": ["Si -1.206 1.512 -2.088", "Si -0.726 -0.029 -0.378", "Si 1.546 -0.434 0.100", "Si 1.825 3.645 -0.362", "F -0.446 -1.300 -1.815", "O -0.404 -3.703 -0.720", "O -1.100 0.997 1.045", "O -0.707 -3.339 2.011", "O -0.689 -0.757 3.169", "H -1.237 2.928 -1.617", "H -0.219 1.452 -3.203", "H -2.544 1.242 -2.695", "H -1.786 -0.976 0.049", "H 2.397 -0.353 -1.122", "H 2.121 0.531 1.084", "H 1.762 -1.795 0.670", "H 0.844 3.416 0.727", "H 1.482 4.896 -1.080", "H 3.185 3.757 0.219", "H -1.141 -4.218 -1.082", "H -0.447 -2.829 -1.185", "H 1.784 2.503 -1.307", "H -0.555 1.791 1.146", "H -1.554 -3.755 2.231", "H -0.621 -3.450 1.031", "H -0.857 -0.100 2.453", "H -0.705 -1.632 2.723"], "saddle 3": ["Si 1.159 2.079 1.188", "Si -0.553 1.646 -0.368", "Si -2.614 0.751 0.325", "Si -0.456 -0.448 3.239", "F -0.985 3.173 -0.876", "O 1.359 -1.100 -3.491", "O 2.720 -0.879 -1.100", "O 0.234 -1.367 0.083", "O -1.050 -1.640 -2.276", "H 1.907 3.256 0.649", "H 0.615 2.476 2.510", "H 2.125 0.969 1.341", "H -0.026 1.006 -1.597", "H -3.617 1.159 -0.705", "H -3.031 1.366 1.610", "H -2.651 -0.724 0.438", "H 0.713 -0.340 4.219", "H -1.294 0.681 3.831", "H -1.181 -1.597 3.945", "H 0.454 -1.292 -3.139", "H 1.280 -0.241 -3.932", "H 2.304 -0.958 -1.994", "H 3.354 -1.610 -1.053", "H 1.173 -1.190 -0.143", "H 0.071 -1.048 1.018", "H -0.680 -1.565 -1.360", "H -1.329 -2.564 -2.362"]}, "run_times": ["search by a learned potential (OrbMol-v2) plus a model of solvation (27 atoms): 536 s on 32 vCPUs (AMD EPYC).", "convergence of saddles, with the descents to their ends, by B3LYP-D4 in C-PCM water, in PySCF, 7 runs (27 atoms): 539 to 3,214 s each on 8 vCPUs (AMD EPYC, Intel Xeon).", "relaxation of the lowest candidates by B3LYP-D4 in C-PCM water, in PySCF, 6 runs (27 atoms): 37 to 849 s each on 8 vCPUs (AMD EPYC, Intel Xeon).", "vibrations by B3LYP-D4 in C-PCM water, in PySCF, 11 runs (14 to 27 atoms): 98 to 1,323 s each on 16 vCPUs (AMD EPYC, Intel Xeon).", "def2-TZVPD single points in PySCF, in four functionals in SMD water, and in ωB97M-V also in C-PCM and a vacuum, 16 runs (2 to 27 atoms): 11 to 1,157 s each on 4 vCPUs (AMD EPYC, Intel Xeon).", "search by a learned potential (OrbMol-v2) plus a model of solvation, 3 runs (11 to 14 atoms): 21 to 417 s each on 16 vCPUs (AMD EPYC).", "relaxation of the lowest candidates by B3LYP-D4 in C-PCM water, in PySCF, 5 runs (2 to 14 atoms): 12 to 125 s each on 4 vCPUs (AMD EPYC).", "vibrations by B3LYP-D4 in C-PCM water, in PySCF, 4 runs (2 to 13 atoms): 7 to 182 s each on 4 vCPUs (AMD EPYC).", "search by a learned potential (OrbMol-v2) plus a model of solvation, 2 runs (2 to 5 atoms): 11 to 16 s each on 4 vCPUs (AMD EPYC)."]}